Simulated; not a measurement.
{"formula": "Mn", "space_group": "I-43m", "property": "electric field gradients and quadrupole couplings", "method": {"name": "r²SCAN", "program": "dft", "known_error": "In our tests on 74 crystals, none a known magnet or with a U, 83 quadrupole couplings lay typically 10% from the measured ones, but small ones can be far off, and in four salts with nearly degenerate d orbitals Fe's Mössbauer splittings were mostly 1.6 to 3 times too large."}, "notes": ["The gradients are for atoms at rest. Vzz is the tensor's principal value of largest size. A coupling is the size of eQVzz/h, for the isotope's tabulated quadrupole moment Q (Stone, IAEA, INDC(NDS)-0833, 2021). A site's number counts its element's sites in the structure's order.", "The gradients are those of the magnetic state, whose order, uneven filling of the orbitals or slight distortion can give a site a gradient or an asymmetry that the structure's symmetry forbids. Where it makes a site's atoms differ, the largest is given. An NQR line leaves out the hyperfine field of that order, which would split it.", "The remaining notes are on the crystal's structure and ground state.", "A real form can lie above another if it is made at high pressure or temperature. DFT can also misrank two forms, as r²SCAN puts rutile above anatase, and hcp Co above bcc.", "r²SCAN can give a metal moments that are too large, or that the real one lacks, and can choose the wrong order.", "r²SCAN's large moments on Mn made several metals' volumes over 5% too large in our tests."], "caution": "The crystal's structure or ground state is in some doubt; see the notes after the results.", "values": {"sites": {"Mn1": {"Vzz_1e21_V_per_m2": 0.0}, "Mn2": {"Vzz_1e21_V_per_m2": 0.07, "asymmetry": 0.0, "Vzz_axis": "along ⟨111⟩ (towards a neighbouring Mn)", "isotope": "55Mn", "quadrupole_coupling_size_MHz": 0.564, "highest_NQR_line_MHz": 0.169}, "Mn3": {"Vzz_1e21_V_per_m2": -1.83, "asymmetry": 0.59, "Vzz_axis": "at 29° to its shortest bond (to Mn)", "isotope": "55Mn", "quadrupole_coupling_size_MHz": 14.6, "highest_NQR_line_MHz": 4.14}, "Mn4": {"Vzz_1e21_V_per_m2": -3.56, "asymmetry": 0.46, "Vzz_axis": "along ⟨110⟩", "isotope": "55Mn", "quadrupole_coupling_size_MHz": 28.4, "highest_NQR_line_MHz": 8.2}}}, "structure": {"cell": {"a": 9.396}, "sites": [["Mn", "2a", 0, 0, 0], ["Mn", "8c", 0.1697, 0.1697, 0.1697], ["Mn", "24g", 0.0966, 0.0966, 0.7104], ["Mn", "24g", 0.1417, 0.1417, 0.4574]], "relaxed_in": "r²SCAN", "starting_structure": "a measured one from the Crystallography Open Database"}, "ground_state": {"method": "r²SCAN", "program": "dft", "energy_above_hull_meV_per_atom": 119, "magnetic_order": "ferrimagnetic"}, "notes_on_the_results": {"notes": ["By Löwdin's projections, Mn2's d orbitals hold 5.55 electrons, and dxy + dx²−y² − (dxz + dyz)/2 − dz² is −0.02, with z along the axis of Vzz; Mn3's d orbitals hold 5.67 electrons, and dxy + dx²−y² − (dxz + dyz)/2 − dz² is −0.13, with z along the axis of Vzz; Mn4's d orbitals hold 5.70 electrons, and dxy + dx²−y² − (dxz + dyz)/2 − dz² is −0.13, with z along the axis of Vzz. These counts move charge from anions to cations, so they compare only between sites with like neighbours, and to about 0.03 electron. A positive imbalance makes Vzz more positive, but uneven p orbitals, which aren't counted, often outweigh it.", "The remaining notes are on the crystal's structure and ground state.", "Its volume ends 17% larger than in the measured structure from which it began, which is beyond the usual error.", "Another structure of this formula, in space group Im-3m, lies 119 meV per atom below the crystal."]}, "run_times": {"this_property": ["r²SCAN single point with electric field gradients, 2 runs (29 atoms, spin-polarised): 51 s (5×5×5 k-mesh) and 1.8 min (7×7×7 k-mesh) on 16 vCPUs (AMD EPYC).", "r²SCAN single point (29 atoms, 6×6×6 k-mesh, spin-polarised): 91 s on 16 vCPUs (AMD EPYC).", "Together these used 66 vCPU-minutes."]}}